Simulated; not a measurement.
{"formula": "Hf5ZrFe4", "space_group": "P4/mmm", "property": "altermagnetism and spin splitting", "method": {"name": "r²SCAN", "program": "dft", "known_error": "Its classing of a given order agreed with a second analysis for all 137 antiferromagnets in our tests, so it is as sure as the calculated order and structure."}, "notes": ["The values leave out spin–orbit coupling.", "The remaining notes are on the crystal's structure and ground state.", "r²SCAN puts the magnetic metals Cr, Fe and Co too low in energy beside many of their compounds, so one that has been made can seem unstable, most of all where that element is among its competing phases.", "r²SCAN can give a metal moments that are too large, or that the real one lacks, and can choose the wrong order."], "structure": {"cell": {"a": 3.174, "c": 16.811}, "sites": [["Hf", "1a", 0, 0, 0], ["Hf", "2g", 0, 0, 0.1841], ["Hf", "2g", 0, 0, 0.3674], ["Zr", "1d", 0.5, 0.5, 0.5], ["Fe", "2h", 0.5, 0.5, 0.0926], ["Fe", "2h", 0.5, 0.5, 0.2784]], "relaxed_in": "r²SCAN", "starting_structure": "a calculated one from the Alexandria database"}, "values": {"is_altermagnet": false, "largest_spin_moment_within_a_sphere_μB": 1.25}, "ground_state": {"method": "r²SCAN", "program": "dft", "energy_above_hull_meV_per_atom": 78, "magnetic_order": "antiferromagnetic"}, "notes_on_the_results": {"notes": ["In the calculated order, spins are opposed in all of the Fe1–Fe1 pairs at 3.11 Å and in all of the Fe1–Fe2 pairs at 3.12 Å. An element's sites are numbered as they come in the structure. The real crystal's pattern can be another.", "It isn't an altermagnet, since a translation takes one spin's atoms to the other's, which makes the two spins' bands the same at every k-point. None of the orders that were searched is one."]}}